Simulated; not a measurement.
{"title": "On fluorinated MgO(111), with 13.1 F per nm², one Mg atom takes 2 CH₃ in exchange for the surface's halide", "sort": "ligand exchange", "process": "A model of a step in thermal atomic layer etching. Materials and reagents are varied systematically, so this pair needn't be a known or workable etch.", "surface": "fluorinated MgO(111), with 13.1 F per nm². The reacting atom is one of the top Mg atoms, chosen for its bonds to F. It starts with 3 O and 3 F as neighbours, of which no F is terminal.", "notation": "Each energy is that of its equation's right side less the left, so it's negative where energy is released. What isn't in square brackets is a gas.", "series": [{"series": "On fluorides and fluorinated surfaces, a metal atom takes 2 CH₃ in exchange for the surface's halide", "what_changes": "the surface", "here": "fluorinated MgO(111), with 13.1 F per nm²"}, {"series": "On fluorinated MgO(111), with 13.1 F per nm², one Mg atom takes 2 of an anionic ligand in exchange for the surface's halide", "what_changes": "the ligand", "here": "CH₃"}, {"series": "On fluorinated MgO(111), with 13.1 F per nm², one Mg atom takes one CH₃ after another", "what_changes": "their number", "here": 2}, {"series": "On fluorides and fluorinated surfaces, a metal atom takes as many CH₃ as its valence", "what_changes": "the surface", "here": "fluorinated MgO(111), with 13.1 F per nm²"}], "method": {"slab": "The slab was cut from the bulk crystal, with 3 layers of Mg, of which the lowest is held. Its outer plane is of F. Its back has the same ending, which is held too. For this record DFT relaxed all but the 32 held atoms of the slab's 112 (Mg₄₈O₃₂F₃₂), in a periodic cell of 11.87 by 11.87 Å at 120° (1.22 nm²) that is 27.5 Å high.", "dft": "Plane-wave PAW DFT in our DFT code, with a cutoff of 570 eV (around which the plane waves fade out), the Γ point alone, Gaussian smearing of 0.02 eV and a dipole correction. Each gas is one molecule in a box, at the same cutoff. Structures were converged on r²SCAN+rVV10's own forces, to 0.03 eV/Å unless a doubt says otherwise, by our optimiser, in which a learned potential only chooses the next point. Each energy is then a single point with a search for lower electronic states, magnetic ones included. The values in HSE06-D3(BJ), rev-vdW-DF2, RPBE and ωB97M-V are such single points on r²SCAN+rVV10's structures, and not those methods' own minima or saddles. RPBE has no dispersion term, so can put a state that dispersion binds, as it does a large adsorbed molecule, far too high.", "search": "Each changed surface was searched with the potential PET-MAD-S 1.6, learned from r²SCAN without spin, with D3(BJ) added, in 144 to 480 relaxations from random starts, short hot dynamics, ligands placed anew and hops of anions. Only forms in which every ligand is whole and bonded to the reacting atom, and no other metal atom has moved by over 1.6 Å, were counted. Those counts include a deeper search, from new starts and with more moves of anions, for the surface with 2 CH₃ on its Mg atom and 2 F fewer and the surface without its Mg atom and 2 F. The vacancy was also searched without the limit on moves, which gained 0.1 eV at most. Molecules' shapes and spins were searched with the learned potential OrbMol-v2. DFT relaxed the lowest one or few of each, and its own lowest is given. A lower form may exist."}, "known_errors": ["This sort missed our check against the temperatures at which chlorosilanes and TiCl₄ begin to etch fluoride powders, which tests only an order. Over 17 cases, the energy of an atom's whole removal from one flat face in r²SCAN+rVV10 put 28 of 38 like pairs (74%) in the measured order, where the mark was 75% and chance gives 50%. Those cases rest on seven slabs, and no other ligand or sort of surface was tested.", "A search with twice the effort and another seed led DFT to a form of one of the changed surfaces over 0.1 eV lower in 11 of 46 repeated cases (by up to 1.33 eV). Those repeats were made without any deeper search. On halides, slabs with 1.5 to 2.1 times the atoms changed 12 cases' energies by 0.076 eV on average (2.1% of their mean size), and by at most 0.22. VASP, on the same structures and where it found the same total moments, changed 26 cases' energies by 0.035 eV on average (1.3% of their mean size), and by at most 0.18. A finer k-mesh changed 24 cases' energies by 0.007 eV on average (0.2% of their mean size), and by at most 0.08.", "With two or more ligands on the atom, one search alone can miss a far lower form. ", "Molecules and crystals passed our check of the changes between like cases, against measured or tabulated enthalpies, which include the vibrations that these energies lack. r²SCAN+rVV10's mean errors, with their shares of the enthalpies' mean size, were 0.17 eV (5%) for 19 sublimations of halides, 0.10 eV (9%) for 13 gaseous dimers and adducts, 0.31 eV (33%) for 9 gas reactions that each exchange two to four F for Cl (half of it from InF₃ alone) and 0.33 eV (35%) for 4 reactions that form gaseous acetylacetonates. In the first two groups its values mostly lie above the enthalpies. On r²SCAN+rVV10's structures the four shares were 4, 8, 50 and 52% in HSE06-D3(BJ); 11, 10, 39 and 46% in rev-vdW-DF2; 43, 42, 41 and 53% in RPBE; 4, 5, 35 and 24% in ωB97M-V.", "Energies are electronic ones, extrapolated to no smearing, with no zero-point, thermal or entropy terms and no spin–orbit coupling. They hold for this slab and coverage, and the slab's size wasn't varied for this case.", "These are differences between minima. No barrier was calculated, nor any decomposition of the ligands, and each gas is the one written molecule, though some would condense or form larger ones."], "doubts": ["Its metal atoms are sixfold, under a closed layer of bridging F, so it's probably far less reactive than a rough fluorinated surface."], "values": [{"quantity": "energy to take up the last ligand from its acid", "definition": "[the surface with 1 CH₃ on its Mg atom and 1 F fewer] + CH₄ → [the surface with 2 CH₃ on its Mg atom and 2 F fewer] + HF", "eV": {"r²SCAN+rVV10": 3.31, "HSE06-D3(BJ)": 3.08, "rev-vdW-DF2": 3.22, "RPBE": 3.37, "ωB97M-V": 3.2}, "agreement": "The 4 methods with dispersion agree on the sign, and span 0.23 eV, or 7% of r²SCAN+rVV10's value. RPBE, without dispersion, has the same sign as r²SCAN+rVV10."}, {"quantity": "energy for the atom to leave with its ligands", "definition": "[the surface with 2 CH₃ on its Mg atom and 2 F fewer] → [the surface without its Mg atom and 2 F] + Mg(CH₃)₂", "eV": {"r²SCAN+rVV10": 4.92, "HSE06-D3(BJ)": 5.11, "rev-vdW-DF2": 4.11, "RPBE": 2.58, "ωB97M-V": 4.79}, "agreement": "The 4 methods with dispersion agree on the sign, and span 1.00 eV, or 20% of r²SCAN+rVV10's value. RPBE, without dispersion, has the same sign as r²SCAN+rVV10."}, {"quantity": "energy for the atom to leave as its plain halide", "definition": "[the starting surface] → [the surface without its Mg atom and 2 F] + MgF₂", "eV": {"r²SCAN+rVV10": 7.15, "HSE06-D3(BJ)": 7.12, "rev-vdW-DF2": 6.29, "RPBE": 5.1, "ωB97M-V": 6.96}, "agreement": "The 4 methods with dispersion agree on the sign, and span 0.86 eV, or 12% of r²SCAN+rVV10's value. RPBE, without dispersion, has the same sign as r²SCAN+rVV10."}, {"quantity": "energy of the whole removal from this site", "definition": "[the starting surface] + 2 CH₄ → [the surface without its Mg atom and 2 F] + Mg(CH₃)₂ + 2 HF", "eV": {"r²SCAN+rVV10": 11.42, "HSE06-D3(BJ)": 11.14, "rev-vdW-DF2": 10.41, "RPBE": 9.14, "ωB97M-V": 11.08}, "agreement": "The 4 methods with dispersion agree on the sign, and span 1.01 eV, or 9% of r²SCAN+rVV10's value. RPBE, without dispersion, has the same sign as r²SCAN+rVV10."}, {"quantity": "energy to take up the last ligand from another reagent", "definition": "[the surface with 1 CH₃ on its Mg atom and 1 F fewer] + Al(CH₃)₃ → [the surface with 2 CH₃ on its Mg atom and 2 F fewer] + AlF(CH₃)₂", "eV": {"r²SCAN+rVV10": 1.14, "HSE06-D3(BJ)": 1.04, "rev-vdW-DF2": 1.11, "RPBE": 1.31, "ωB97M-V": 1.09}, "agreement": "The 4 methods with dispersion agree on the sign, and span 0.10 eV, or 9% of r²SCAN+rVV10's value. RPBE, without dispersion, has the same sign as r²SCAN+rVV10."}, {"quantity": "energy of the whole removal from this site by that reagent", "definition": "[the starting surface] + 2 Al(CH₃)₃ → [the surface without its Mg atom and 2 F] + Mg(CH₃)₂ + 2 AlF(CH₃)₂", "eV": {"r²SCAN+rVV10": 7.08, "HSE06-D3(BJ)": 7.06, "rev-vdW-DF2": 6.21, "RPBE": 5.02, "ωB97M-V": 6.85}, "agreement": "The 4 methods with dispersion agree on the sign, and span 0.87 eV, or 12% of r²SCAN+rVV10's value. RPBE, without dispersion, has the same sign as r²SCAN+rVV10."}], "states": {"about": "All of these are r²SCAN+rVV10's, unless a key names another method. An atom's number is its place in the cell, and a bonded neighbour is any atom within about 1.3 times the sum of the covalent radii. A slab's gap and edges are those of the whole thin slab at its k-points, surface states and underside included, so they aren't the material's own. Where a molecule has no bound empty level, its LUMO is a state of its box. The dipole is the whole cell's, and is positive where its positive end is on top. Numbers differ from state to state. Positions are those of the reacting atom, its ligands and their bonded neighbours, or of the atoms around a vacancy, with the vacuum along +z.", "each": [{"state": "the starting surface", "formula": "Mg₄₈O₃₂F₃₂", "bonded_neighbours_Å": {"Mg81": "F111 1.96, F106 1.96, F107 1.96, O70 2.10, O65 2.10, O69 2.10"}, "bonds_that_tie_it_to_the_surface_Å": {"Mg81": [1.96, 1.96, 1.96, 2.1, 2.1, 2.1]}, "bader_charges_e": {"Mg81": 1.76}, "gap_eV": {"r²SCAN+rVV10": 6.24, "HSE06-D3(BJ)": 7.16}, "band_edges_from_the_vacuum_eV": {"r²SCAN+rVV10": {"highest_filled": -8.13, "lowest_empty": -1.89}, "HSE06-D3(BJ)": {"highest_filled": -8.96, "lowest_empty": -1.8}}, "dipole_e_Å": 0.0, "positions_Å": "O65 2.96 5.14 10.60; O69 5.93 5.14 10.60; O70 4.45 7.71 10.60; Mg81 4.45 6.00 11.82; F106 4.45 4.28 12.78; F107 2.96 6.85 12.78; F111 5.93 6.85 12.78"}, {"state": "the surface with 1 CH₃ on its Mg atom and 1 F fewer", "formula": "Mg₄₈CH₃O₃₂F₃₁", "other_starts_relaxed_by_dft_lie_higher_by_eV": [0.0], "bonded_neighbours_Å": {"Mg81": "F110 1.98, F106 1.98, O65 2.09, O70 2.10, O69 2.13, C112 2.32"}, "bonds_that_tie_it_to_the_surface_Å": {"Mg81": [1.98, 1.98, 2.09, 2.1, 2.13]}, "ligands'_bonds_to_metal_atoms_Å": ["CH₃: C112–Mg81 2.32, C112–Mg82 2.32, C112–Mg93 2.32"], "rise_from_its_starting_place_Å": 0.02, "bader_charges_e": {"Mg81": 1.75, "C112": -0.8, "sum over the ligands": -0.8}, "gap_eV": {"r²SCAN+rVV10": 5.82, "HSE06-D3(BJ)": 6.56}, "dipole_e_Å": 0.1}, {"state": "the surface with 2 CH₃ on its Mg atom and 2 F fewer", "formula": "Mg₄₈C₂H₆O₃₂F₃₀", "other_starts_relaxed_by_dft_lie_higher_by_eV": [0.0], "bonded_neighbours_Å": {"Mg81": "F106 2.00, O70 2.10, O69 2.13, O65 2.13, C115 2.36, C111 2.36"}, "bonds_that_tie_it_to_the_surface_Å": {"Mg81": [2.0, 2.1, 2.13, 2.13]}, "ligands'_bonds_to_metal_atoms_Å": ["CH₃: C111–Mg81 2.36, C111–Mg82 2.32, C111–Mg93 2.29", "CH₃: C115–Mg81 2.36, C115–Mg85 2.29, C115–Mg86 2.32"], "rise_from_its_starting_place_Å": 0.06, "bader_charges_e": {"Mg81": 1.74, "C111": -0.82, "C115": -0.82, "sum over the ligands": -1.62}, "gap_eV": {"r²SCAN+rVV10": 5.68, "HSE06-D3(BJ)": 6.39}, "band_edges_from_the_vacuum_eV": {"r²SCAN+rVV10": {"highest_filled": -7.26, "lowest_empty": -1.58}, "HSE06-D3(BJ)": {"highest_filled": -7.87, "lowest_empty": -1.48}}, "dipole_e_Å": 0.18, "positions_Å": "O65 2.97 5.15 10.62; O69 5.93 5.15 10.62; O70 4.45 7.70 10.63; Mg81 4.45 6.01 11.88; Mg82 2.96 8.54 11.84; Mg85 7.40 6.01 11.83; Mg86 5.93 8.54 11.84; Mg93 1.49 6.01 11.83; F106 4.45 4.23 12.78; C111 2.88 6.86 13.44; H112 1.88 6.79 13.87; H113 3.39 6.03 13.94; H114 3.29 7.74 13.95; C115 6.01 6.86 13.44; H116 5.51 6.02 13.94; H117 7.02 6.80 13.87; H118 5.60 7.73 13.95"}, {"state": "CH₄", "formula": "CH₄", "bonded_neighbours_Å": {"H1": "C2 1.09"}, "bader_charges_e": {"H1": -0.01, "C2": 0.02}}, {"state": "HF", "formula": "HF", "bonded_neighbours_Å": {"H1": "F2 0.92"}, "bader_charges_e": {"H1": 0.72, "F2": -0.72}}, {"state": "the surface without its Mg atom and 2 F", "formula": "Mg₄₇O₃₂F₃₀", "bonded_neighbours_Å": {"F105": "Mg81 1.89, Mg92 1.89", "O69": "Mg83 1.99, Mg84 1.99, Mg61 2.05, Mg57 2.08, Mg62 2.09", "O70": "Mg85 1.98, Mg63 2.01, Mg62 2.04, Mg81 2.06, Mg58 2.07", "O65": "Mg95 1.98, Mg53 2.01, Mg57 2.04, Mg92 2.06, Mg58 2.07", "Mg85": "F109 1.94, F99 1.99, O70 1.98, O75 2.00, O74 2.05", "Mg95": "F101 1.94, F100 1.99, O65 1.98, O80 2.00, O68 2.05", "Mg84": "F108 1.96, F98 1.97, O69 1.99, O73 2.00, O74 2.03", "Mg83": "F108 1.96, F104 1.97, O69 1.99, O72 2.00, O68 2.03"}, "gap_eV": {"r²SCAN+rVV10": 4.98, "HSE06-D3(BJ)": 6.04}, "dipole_e_Å": 0.24, "positions_Å": "O65 2.88 5.07 10.55; O69 6.02 5.09 10.58; O70 4.47 7.81 10.55; Mg83 6.01 3.43 11.68; Mg84 7.45 5.92 11.68; Mg85 5.87 8.64 11.68; Mg95 2.87 3.44 11.68; F105 2.88 6.90 12.90"}, {"state": "Mg(CH₃)₂", "formula": "MgC₂H₆", "bonded_neighbours_Å": {"Mg1": "C2 2.08, C6 2.08"}, "bader_charges_e": {"Mg1": 1.57, "C2": -0.69, "C6": -0.69}, "homo_lumo_gap_eV": {"r²SCAN+rVV10": 4.71, "HSE06-D3(BJ)": 5.1}, "positions_Å": "Mg1 9.11 8.09 8.20; C2 7.41 7.04 7.58; H3 7.35 6.05 8.03; H4 6.49 7.56 7.84; H5 7.39 6.89 6.49; C6 10.80 9.13 8.82; H7 11.34 9.58 7.98; H8 10.56 9.94 9.51; H9 11.52 8.48 9.34"}, {"state": "MgF₂", "formula": "MgF₂", "bonded_neighbours_Å": {"Mg1": "F3 1.74, F2 1.74"}, "bader_charges_e": {"Mg1": 1.78, "F3": -0.89}}, {"state": "Al(CH₃)₃", "formula": "AlC₃H₉", "bonded_neighbours_Å": {"Al1": "C2 1.95, C10 1.95, C6 1.95"}, "bader_charges_e": {"Al1": 2.35, "C10": -0.75}}, {"state": "AlF(CH₃)₂", "formula": "AlC₂H₆F", "bonded_neighbours_Å": {"Al1": "F2 1.66, C3 1.94, C7 1.94"}, "bader_charges_e": {"Al1": 2.41, "F2": -0.89, "C7": -0.77}}]}, "run_times": ["r²SCAN+rVV10 relaxation in our DFT code, with the learned potential PET-MAD choosing the steps, 7 runs (109 to 118 atoms): 39 to 123 s each on 16 vCPUs (AMD EPYC, AMD EPYC 9755, Intel Xeon).", "r²SCAN+rVV10 single point in our DFT code, with a search for lower electronic states, 7 runs (109 to 118 atoms): 49 to 152 s each on 16 vCPUs (AMD EPYC, AMD EPYC 9755, Intel Xeon, Intel Xeon 6975P-C).", "search for low forms with the learned potential PET-MAD and D3(BJ), 8 runs (109 to 118 atoms): 952 to 3,581 s each on 16 vCPUs (AMD EPYC, Intel Xeon).", "rev-vdW-DF2 single point in our DFT code, with a search for lower electronic states, 5 runs (109 to 118 atoms): 35 to 73 s each on 16 vCPUs (AMD EPYC, AMD EPYC 9755, Intel Xeon).", "RPBE single point in our DFT code, with a search for lower electronic states, 5 runs (109 to 118 atoms): 25 to 41 s each on 16 vCPUs (AMD EPYC, Intel Xeon).", "HSE06-D3(BJ) single point in our DFT code, with a search for lower electronic states, 5 runs (109 to 118 atoms): 13 to 25 s each on one H100.", "ωB97M-V single point in our DFT code, with a search for lower electronic states, 5 runs (109 to 118 atoms): 22 to 30 s each on one H100.", "search for a molecule's low forms with the learned potential OrbMol-v2, 6 runs (2 to 13 atoms): 12 to 19 s each on 8 vCPUs (AMD EPYC).", "r²SCAN+rVV10 relaxation of a molecule in our DFT code, with the learned potential OrbMol-v2 choosing the steps, 6 runs (2 to 13 atoms): 12 to 28 s each on 16 vCPUs (AMD EPYC).", "r²SCAN+rVV10 single point of a molecule in our DFT code, with a search for lower electronic states, 6 runs (2 to 13 atoms): 31 to 62 s each on 8 vCPUs (AMD EPYC).", "rev-vdW-DF2 single point of a molecule in our DFT code, with a search for lower electronic states, 6 runs (2 to 13 atoms): 17 to 58 s each on 8 vCPUs (AMD EPYC).", "RPBE single point of a molecule in our DFT code, with a search for lower electronic states, 6 runs (2 to 13 atoms): 9 to 25 s each on 8 vCPUs (AMD EPYC).", "HSE06-D3(BJ) single point of a molecule in our DFT code, with a search for lower electronic states, 6 runs (2 to 13 atoms): 19 to 60 s each on 8 vCPUs (AMD EPYC).", "ωB97M-V single point of a molecule in our DFT code, with a search for lower electronic states, 3 runs (2 to 5 atoms): 62 to 72 s each on 8 vCPUs (AMD EPYC).", "a run of our DFT code that needed more memory, 3 runs (9 to 13 atoms): 31 to 91 s each on 8 vCPUs (AMD EPYC).", "ωB97M-V single point of a molecule in our DFT code, with a search for lower electronic states, 3 runs (9 to 13 atoms): 19 to 20 s each on one H200."]}